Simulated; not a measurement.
{"formula": "MoO3", "space_group": "P6_3", "property": "relaxed structure and formation energy", "method": {"name": "r²SCAN", "program": "dft", "known_error": "On oxides and halides in our tests, it missed measured formation enthalpies by 0.07 eV per atom and volumes by 1% on average. Its competing phases and elements may have used one too. Put on one zero, their energies agreed within 0.13 meV per atom in nine of ten, but about one magnetic run in fifty ended in another state."}, "notes": ["A learned potential took the relaxation's first steps, and DFT finished it. No distortion of lower symmetry was looked for, except any that an order of spins or orbitals brings, so the crystal may be unstable against one.", "The hull is built from a list of measured and predicted phases of these elements, in the same method. Most of those were relaxed by a learned potential and then loosely by DFT, which in a few left the potential's cell as it was.", "In our tests the cohesive energies of 22 transition metals missed by 0.4 eV per atom on average, and a compound carries its elements' errors in proportion.", "The formation energy is relative to bcc Mo and O₂ molecules.", "The gap in r²SCAN is typically 20 to 30% too narrow, by our tests."], "structure": {"cell": {"a": 4.937, "c": 4.629}, "sites": [["Mo", "2b", "1/3", "2/3", 0], ["O", "6c", 0.0007, 0.3733, 0.8224]], "relaxed_in": "r²SCAN", "before_relaxation": {"source": "a calculated one from the Alexandria database", "space_group": "P6_3", "cell": {"a": 5.022, "c": 4.698}, "sites": [["Mo", "2b", "1/3", "2/3", 0], ["O", "6c", 0.0008, 0.3762, 0.8159]]}}, "values": {"formation_energy_eV_per_atom": -2.017, "energy_above_hull_meV_per_atom": 52, "cohesive_energy_eV_per_atom": 5.56, "band_gap_eV": 2.65, "gap_is_direct": false, "least_direct_gap_eV": 2.95, "density_g_per_cm3": 4.89, "volume_Å3_per_atom": 12.21, "magnetic_order": "none", "dimensions_of_bonding": 3, "is_polar": true, "nearest_neighbours_Å": {"Mo–O": 1.76}, "neighbours": {"Mo": "6 O (3 at 1.76 and 3 at 2.16 Å) [MoO₆ octahedron, uneven bonds, angles 77 to 100°]", "O": "2 Mo at 1.76 and 2.16 Å (139° apart)"}, "shortest_distances_of_other_pairs_Å": {"Mo–Mo": 3.67}, "lowest_mixture_of_other_formulas": [{"formula": "Mo9O26", "space_group": "P2/c", "share_of_atoms": 0.972, "formation_energy_eV_per_atom": -2.093, "structure_is_from": "the Materials Project"}, {"formula": "O2", "space_group": "C2/m", "share_of_atoms": 0.028, "formation_energy_eV_per_atom": -0.028, "structure_is_from": "the Materials Project"}], "energy_above_that_mixture_meV_per_atom": 19}, "measured": ["Measured on MoO3 (orthorhombic alpha-MoO3, Pnma): band gap 3.2 eV.", "Measured on MoO3 (α, orthorhombic): band gap 3.0 eV (bulk, approximate value).", "Measured on MoO3 (orthorhombic, Pnma): cohesive energy 2136 kJ/mol (atomization energy at 0 K).", "Measured on MoO3 (rhombic, Pnma): cohesive energy 5.5367 eV per atom (0 K).", "Measured on MoO3 (Pnma): density 4.69 g/cm³ (298 K).", "Measured on MoO3 (molybdite, orthorhombic, Pnma): density 4.692 g/cm³ (294 K).", "Measured on MoO3 (Pnma): density 4.696 g/cm³ (299 K).", "Measured on MoO3 (Pnma): formation enthalpy -180 kcal/mol.", "Measured on MoO3 (molybdite, Pnma): formation enthalpy -745.2 kJ/mol (298 K).", "Measured on MoO3 (Pnma): formation enthalpy -174 kcal/mol (298 K).", "Measured on MoO3 (orthorhombic alpha-MoO3, Pnma): smallest direct gap 3.2 eV (nanostructure, diffuse reflectance spectroscopy).", "Measured on MoO3 (Pnma): volume 12.68 Å³/atom (diffraction).", "Measured on MoO3 (Pnma): volume 12.68 Å³/atom (293 K, diffraction)."], "notes_on_the_results": {"notes": ["Through its 6 O, Mo shares corners with 6 Mo (Mo–O–Mo 139°).", "The crystal lies 52 meV per atom above another structure of this formula, one from the Materials Project in space group P2_1/c. That structure has a formation energy of −2.069 eV per atom and 13.4 Å³ per atom, and is listed with 32 atoms in its primitive cell. On its own mesh of k-points, that structure's gap is 2.0 eV in r²SCAN.", "Another structure of this formula, a measured one (COD 9014987) in space group Pnma, lies 24 meV per atom below the crystal.", "No moments survive from a start with parallel spins.", "The band gap is indirect, from a point near k = (0, 0, 0.25) to M. The least direct gap lies at a point near k = (0, 0, 0.33). Here k is in the reciprocal axes of the conventional cell."]}, "run_times": {"relaxation_and_ground_state": ["The learned potential PET-MAD, first guess at the structure, which DFT may not use (8 atoms): 13 s on 4 vCPUs (AMD EPYC).", "r²SCAN single point, 2 runs (8 atoms): 7 s (5×5×5 k-mesh, spin-polarised) and 9 s (8×8×8 k-mesh) on 4 vCPUs (AMD EPYC).", "r²SCAN relaxation (8 atoms, 5×5×5 k-mesh, 6 steps): 9 s on 4 vCPUs (AMD EPYC).", "r²SCAN single point with band energies, 3 runs (8 atoms, 5×5×5 k-mesh): from 6 s (bands at 34 k-points) to 10 s (bands at 97 k-points) on 4 vCPUs (AMD EPYC), summing to 23 s.", "Together these used 4.1 vCPU-minutes."]}}